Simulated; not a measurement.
{"formula": "Sm2O2S", "space_group": "P-3m1", "property": "elastic stiffness", "method": {"name": "r²SCAN, from the stresses under strains of about 1% with the atoms relaxed, at 0 K", "program": "our DFT code", "known_error": "In our tests of r²SCAN on semiconductors and insulators without moments, the bulk modulus was typically 6% from the measured one (167 crystals), and the shear modulus 4%, mostly too high (57)."}, "notes": ["The constants are the independent ones, in Voigt's notation, with x along a and y in the plane of a and b.", "The first three moduli are a polycrystal's, as Hill's means of Reuss's and Voigt's bounds, and they give the sound speeds and the Debye temperature. The hydrostatic bulk modulus is a single crystal's, in the limit of zero pressure. The minimum conductivity is Cahill's estimate of what vibrations alone would carry in the same solid fully disordered, at high temperature, and isn't the crystal's.", "An elastically stable crystal can still have unstable vibrations.", "With 4f held in the core, any softening from those electrons' order or their response to a strain is left out. In our tests on 19 such crystals of trivalent lanthanides, eight of them elements, the bulk modulus was typically 4% from the measured one.", "The remaining notes are on the crystal's structure and ground state.", "Sm is calculated as trivalent, with its 4f electrons held in the core, so their moment and levels are left out. Its PAW file is pslibrary's, regenerated with an added f projector that was set by agreement with VASP.", "Sm's empty 4f level may really lie below the conduction band, and narrow the gap.", "The gap in r²SCAN is usually too narrow, unless a real 4f level lies inside it."], "values": {"bulk_modulus_GPa": 122, "shear_modulus_GPa": 64.7, "young_modulus_GPa": 165, "poisson_ratio": 0.27, "elastically_stable": true, "elastic_constants_GPa": {"C11": 204, "C12": 90.9, "C13": 78.0, "C33": 195, "C44": 75.9, "C14": 1.3}, "density_g_per_cm3": 6.83, "hydrostatic_bulk_modulus_GPa": 121, "bulk_modulus_bounds_GPa": [121, 122], "shear_modulus_bounds_GPa": [64.1, 65.3], "universal_anisotropy_index": 0.1, "bulk_over_shear_modulus": 1.88, "young_moduli_along_x_y_z_GPa": [152, 152, 154], "linear_compressibilities_along_x_y_z_per_TPa": [2.59, 2.59, 3.06], "longitudinal_sound_speed_km_per_s": 5.52, "transverse_sound_speed_km_per_s": 3.08, "mean_sound_speed_km_per_s": 3.43, "debye_temperature_K": 391, "minimum_lattice_thermal_conductivity_W_per_m_K": 0.95}, "measured": ["Measured: density 6.9 g/cm³ (hexagonal).", "Measured: density 6.87 g/cm³ (X-ray)."], "structure": {"cell": {"a": 3.9, "c": 6.737}, "sites": [["Sm", "2d", "1/3", "2/3", 0.2816], ["O", "2d", "1/3", "2/3", 0.6289], ["S", "1a", 0, 0, 0]], "relaxed_in": "r²SCAN", "starting_structure": "a measured one from the Crystallography Open Database"}, "ground_state": {"method": "r²SCAN", "program": "our DFT code", "energy_above_hull_meV_per_atom": 0, "magnetic_order_without_4f_moments": "none"}, "run_times": {"this_property": ["Our DFT code, r²SCAN relaxation in a fixed cell for the elastic constants, 4 runs (5 atoms, 243 k-points, 4 steps): 14 to 16 s each on 4 vCPUs (AMD EPYC), summing to 59 s."]}}